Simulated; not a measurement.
{"formula": "C4H2Cl2N4O2", "space_group": "C2/c", "property": "Bader charges", "method": {"name": "r²SCAN+rVV10, with Bader's analysis of the density", "program": "our DFT code", "known_error": "In our tests on over 100 crystals, our DFT code's and VASP's mean charges of an element differed by 0.01 e in the median, and by about 0.3 e at most, in perchlorates, where our DFT code's match a calculation with all the electrons."}, "notes": ["Sites are numbered by element in the order of the structure's list, and are given only where an element's atoms differ by 0.05 e or more.", "A Bader charge is not an oxidation state: in a salt it's usually smaller, and in an alloy it also counts how the atoms share the space.", "Our own script averages the atoms' charges, and gives any maximum of the density on a bond between two like atoms of a non-metal or metalloid to those atoms.", "The remaining notes are on the crystal's structure and ground state.", "In a crystal of molecules, the gap in r²SCAN+rVV10 was typically 35 to 45% narrower than by G₀W₀ in our tests."], "structure": {"cell": {"a": 17.511, "b": 6.495, "c": 13.884, "beta": 115.71}, "sites": [["C", "8f", 0.1128, 0.4314, 0.1173], ["C", "8f", 0.1426, 0.3839, 0.6735], ["C", "8f", 0.1639, 0.3381, 0.0718], ["C", "8f", 0.2523, 0.3869, 0.6317], ["H", "8f", 0.0979, 0.0745, 0.0115], ["H", "8f", 0.1874, 0.1211, 0.9858], ["O", "8f", 0.0212, 0.4501, 0.3926], ["O", "8f", 0.022, 0.1569, 0.0758], ["N", "8f", 0.0335, 0.3415, 0.1002], ["N", "8f", 0.148, 0.1618, 0.0195], ["N", "8f", 0.2132, 0.2932, 0.6827], ["N", "8f", 0.2334, 0.4405, 0.0784], ["Cl", "8f", 0.0934, 0.2628, 0.7404], ["Cl", "8f", 0.1593, 0.238, 0.3646]], "relaxed_in": "r²SCAN+rVV10", "starting_structure": "a measured one from the Crystallography Open Database"}, "values": {"mean_charges_e": {"C": 0.95, "H": 0.51, "O": -0.5, "N": -0.88, "Cl": -0.15}, "charges_of_unlike_sites_e": {"C1": 0.38, "C2": 0.78, "C3": 1.23, "C4": 1.41, "N1": 0.31, "N2": -1.31, "N3": -1.24, "N4": -1.29, "Cl1": -0.12, "Cl2": -0.17}, "mean_basin_volumes_Å3": {"C": 6.8, "H": 2.7, "O": 15.8, "N": 13.8, "Cl": 28.1}}, "ground_state": {"method": "r²SCAN+rVV10", "program": "our DFT code", "energy_above_hull_meV_per_atom": 369, "magnetic_order": "none"}, "notes_on_the_results": {"notes": ["The remaining notes are on the crystal's structure and ground state.", "Its volume ends 7% smaller than in the measured structure from which it began. The calculation leaves out thermal and zero-point expansion."]}, "run_times": {"this_property": ["Our DFT code, r²SCAN+rVV10 single point with Bader charges (56 atoms, 72 k-points): 50 s on 16 vCPUs (Intel Xeon)."]}}